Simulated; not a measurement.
{"formula": "NbTe4", "space_group": "P4/ncc", "property": "pair of antisites", "of": {"defect": "Nb and Te on each other's sites", "charge": 0}, "method": {"name": "r²SCAN+rVV10 supercell, relaxed in a fixed cell", "program": "dft", "known_error": "It wasn't checked against measurement; in our tests larger cells changed it by up to 0.52 eV, and may change it by more where the two atoms aren't neighbours or leave their sites."}, "notes": ["An element's sites are numbered in the order in which the structure lists them.", "The values leave out spin–orbit coupling."], "structure": {"origin_choice": 2, "cell": {"a": 9.265, "c": 20.74}, "sites": [["Nb", "4c", 0.25, 0.25, 0.069], ["Nb", "4c", 0.25, 0.25, 0.2638], ["Nb", "4c", 0.25, 0.25, 0.4155], ["Te", "16g", 0.0062, 0.1653, 0.3354], ["Te", "16g", 0.011, 0.1569, 0.9969], ["Te", "16g", 0.0342, 0.1529, 0.6662]], "relaxed_in": "r²SCAN+rVV10", "starting_structure": "a calculated one from the Open Quantum Materials Database"}, "values": {"energy_to_exchange_two_nearby_atoms_eV": null}, "ground_state": {"method": "r²SCAN+rVV10", "program": "dft", "energy_above_hull_meV_per_atom": 0, "magnetic_order": "none"}, "notes_on_the_results": {"notes": ["Its energy isn't settled. Of the 36 atoms over 5.5 Å away, it moves 1 by more than the 0.5 Å that is allowed. The largest such move is Te's 0.63 Å, so the supercell may be too small for it, or the crystal unstable. In a supercell of 60 atoms that repeats every 9.3 Å, the calculation gave 3.62 eV for the exchange of Nb3–Te3 (4.87 Å). A lone swap's energy in this crystal may be very different, so nothing here counts as a value. A learned potential (PET-OMat) gave DFT its first guess. Nb1–Te3 (2.98 Å) and another Nb1–Te3 (2.98 Å) don't count, since on relaxing one of the two atoms goes back to its own site."]}, "run_times": {"this_property": ["The learned potential PET-OMat, relaxations of a supercell with an antisite pair, 2 runs (60 atoms): 70 s (3 defect positions) and 76 s (11 defect positions) on 16 vCPUs.", "r²SCAN+rVV10 relaxation in a fixed cell, 13 runs (60 atoms, 8 k-points): from 80 s (7 steps) to 3.4 min (12 steps) on 16 vCPUs, summing to 32 min.", "r²SCAN+rVV10 relaxation in a fixed cell, 9 runs (60 atoms, 8 k-points): from 5 s (7 steps) to 8 s (spin-polarised, 7 steps) on one H100 GPU, summing to 61 s.", "r²SCAN+rVV10 single point, 14 runs (60 atoms): from 5 s (8 k-points, spin-polarised) to 25 s (100 k-points, spin-polarised) on one H100 GPU, summing to 1.8 min.", "r²SCAN+rVV10 single point, 13 runs (60 atoms): from 61 s to 5.8 min (both of those: 8 k-points, spin-polarised) on 16 vCPUs, summing to 36 min.", "r²SCAN+rVV10 single point (60 atoms, 8 k-points): 76 s on 4 vCPUs (Intel Xeon 6975P-C).", "Together these used 19 vCPU-hours and 2.8 min of an H100.", "Its runs, timed or not, include those on the perfect crystal."]}}